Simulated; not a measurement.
{"fragment": "Al(Me-amd)(CH3)2", "formula": "AlC6H15N2", "abbreviations": {"Me-amd": "N,N'-dimethylacetamidinate, C4H9N2"}, "face": "θ-CuAl₂(101)", "about": "Part of a network of reactions for the thermal atomic layer deposition of CuAl2 on itself. The slab was cut from the crystal at rev-vdW-DF2's lattice (a = 6.044, c = 4.870 Å), and is 6.3 Å thick, with its lowest 42% of atoms held and Al and Cu outermost. In rev-vdW-DF2 its surface energy is 20% above that of the lowest face that was tried, (001), at chemical potentials midway between those of the film's equilibria with its two neighbouring solids. In rev-vdW-DF2's tests of this slab with Cl, CO and an adatom, a finer k-mesh than the energies' moved an energy of adsorption by up to 0.03 eV (2.5%), a wider cell (where the site was the same) by 0.01 eV (1.1%), and more held layers by 0.11 eV (10.4%), where the percentages are of those energies' mean size. By rev-vdW-DF2's static energies this ending would take up more Al even at the film's Al-poor limit, so a lone fragment here binds to a face that would probably be partly covered. The film is taken to be this form of the crystal, though it may grow in another, or be amorphous.", "method": "Plane-wave PAW DFT. rev-vdW-DF2 made the structures and vibrations, from starts that learned potentials proposed, and r²SCAN+rVV10, optB88-vdW and RPBE are single points on those structures. optB88-vdW is close kin to rev-vdW-DF2, so their agreement shows little, and RPBE has no dispersion, so it binds large fragments too weakly. A star marks what is adsorbed. Each fragment is alone in its cell on a clean face, where a film that grows is crowded and rough. Energies are electronic, with no zero-point energy unless they say so. The slab is Al48Cu24, with its lowest 30 atoms held, in a cell of 1.41 nm² by 25 Å, with a dipole correction. Its k-mesh is 2×2 shifted for structures and 3×3 shifted for energies, which are extrapolated from a Gaussian smearing of 0.2 eV. Each energy had a search for lower electronic states. rev-vdW-DF2's also tested for a magnet, and the other methods have spin only where it found one. Free molecules and solids were relaxed in rev-vdW-DF2 too, in cells and meshes of their own, and each method has one cutoff for them and the slab. Atoms count as bonded within 1.22 times the sum of their covalent radii plus 0.1 Å, and hollows of different stacking aren't told apart. Wavenumbers are with the slab held still, so by the reduced mass the stretch of a bond to one of its atoms is too low, by up to about half where that atom is much the lighter.", "search": "The learned potential PET-MAD relaxed 112 starts, which were made by docking it at random sites. It then tried 96 changes to the lowest. Another learned potential relaxed 144 more starts. DFT relaxed 5 of the proposed structures.", "known_errors": ["Against 9 binding energies of H, O and small molecules on Ru, Rh and Ir, derived from measurements, the mean absolute error was 0.33 eV (29% of the mean size) in rev-vdW-DF2, 0.49 (43%) in r²SCAN+rVV10, 0.33 (29%) in optB88-vdW and 0.29 (25%) in RPBE. In rev-vdW-DF2, all of them were too strong. RPBE's error is mostly that of NH₃ and two alkanes, which it binds too weakly or not at all. In rev-vdW-DF2, 7 differences between them of over 0.2 eV (0.61 on average) were 25% off, and 100% had the right sign. So rev-vdW-DF2 missed our pass mark (0.2 eV and 25%, with differences under 50% off and 85% right in sign). Trends between faces are barely tested. No measured case had a halogen, a precursor or a large ligand, or was on Mo or a compound.", "In all 26 whole reactions that were checked against tabulated enthalpies (of metal halides, carbonyls and RuO₄), all four methods put the way from the gaseous precursor to the film too far uphill, by a mean 1.6 to 1.9 eV a molecule (47% to 57% of the mean size). Their spread doesn't show this error, and how it's shared among the steps is unknown.", "A random 75 early fragments were searched again, about three times as hard and from another seed. In rev-vdW-DF2 that found a state over 0.1 eV lower (3% of a mean formation energy) in 6 of them, by at most 0.8 eV. The larger ones among them had had about 50 to 65 starts on PET-MAD, where later ones have 112."], "first_starts_that_became_something_else_on_PET-MAD": {"Al(Me-amd)(CH3)* + CH3*": 32}, "adsorption_energy_eV": {"reaction": "Al(Me-amd)(CH3)2(g) → Al(Me-amd)(CH3)2*", "rev-vdW-DF2": -1.37, "r²SCAN+rVV10": -1.61, "optB88-vdW": -1.47, "RPBE": 0.14, "range": "1.75 eV, 153% of their mean size (0.24 eV without RPBE)", "signs": "differ, but only by RPBE's"}, "formation_energy_eV": {"reaction": "Al(solid) + 6 CH4(g) + 2 NH3(g) → Al(Me-amd)(CH3)2* + 7.5 H2(g)", "rev-vdW-DF2": 3.22, "r²SCAN+rVV10": 3.64, "optB88-vdW": 2.82, "RPBE": 5.78, "range": "2.96 eV, 77% of their mean size (0.82 eV without RPBE)", "signs": "agree"}, "desorption": {"about": "Whole, by detailed balance with an ideal gas, assuming that every collision sticks with no barrier, on 15 sites a nm². It may react sooner. The adsorbate's atoms vibrate harmonically on a rigid slab, with imaginary modes and those under 50 cm⁻¹ raised to that, which understates the entropy of what is loosely bound.", "°C": [200, 300, 400], "rev-vdW-DF2_zero_point_change_on_adsorbing_eV": 0.04, "free_energy_of_adsorption_at_10_Pa_eV": {"rev-vdW-DF2": [0.19, 0.5, 0.81], "r²SCAN+rVV10": [-0.06, 0.25, 0.56], "optB88-vdW": [0.08, 0.39, 0.7]}, "log10_rate_constant_per_s": {"rev-vdW-DF2": [5.8, 8.2, 9.8], "r²SCAN+rVV10": [3.2, 6.0, 7.9], "optB88-vdW": [4.7, 7.2, 9.0], "range": [2.6, 2.2, 1.9]}, "unbound_at_this_structure_or_too_weakly_bound_for_a_rate_in": ["RPBE"]}, "in_rev-vdW-DF2": {"bonded": "Al to 1 Cu; N to 1 Al", "bonds_to_the_slab_Å": {"Al1–Cu(s)": [2.54], "N20–Al(s)": [1.92]}, "own_bonds_Å": {"Al1–C2": 1.99, "Al1–C6": 1.99, "Al1–N14": 1.99, "C10–N14": 1.47, "N14–C15": 1.32, "C15–C16": 1.5, "C15–N20": 1.36, "N20–C21": 1.47}, "bader_charge_e": -0.23, "bader_charges_e": {"Al1": 2.19, "C2": -0.68, "C6": -0.69, "C10": 0.32, "N14": -1.34, "C15": 1.01, "C16": 0.01, "N20": -1.38, "C21": 0.3}, "work_function_eV": {"clean": 4.6, "with_it": 3.98}, "d_band_centre_of_the_bonded_atoms_when_clean_eV": -3.3, "largest_move_of_a_slab_atom_Å": 0.22, "wavenumbers_cm-1": "39 47 57 82 95 100 109 116 126 146 164 169 179 180 187 215 229 251 283 301 368 405 515 541 552 561 602 639 646 651 689 823 960 995 1026 1083 1087 1108 1133 1146 1161 1168 1341 1351 1387 1390 1393 1393 1403 1408 1417 1432 1434 1445 1449 1453 1515 2895 2902 2904 2914 2942 2963 2966 2971 2973 2977 2984 2997 2997 3039 3074", "poses_and_their_eV_above_it_on_the_structures_mesh": [["Al to 1 Al and 1 Cu; N to 1 Al", -0.01], ["Al to 1 Cu; N to 1 Al", 0.0], ["Al to 1 Al and 1 Cu; N to 1 Al (×2); C to 1 Al", 0.13], ["Al to 2 Al and 1 Cu; N to 1 Al (×2)", 0.19]], "structure_Å": "Al1 0.00 0.00 2.16; C2 1.40 1.03 3.12; H3 1.09 2.09 3.19; H4 1.51 0.66 4.16; H5 2.40 1.02 2.66; C6 -1.86 0.31 2.79; H7 -1.97 -0.02 3.84; H8 -2.09 1.38 2.77; H9 -2.65 -0.20 2.21; C10 -0.72 -2.72 3.17; H11 -0.68 -2.65 4.27; H12 -1.70 -2.35 2.84; H13 -0.65 -3.79 2.89; N14 0.33 -1.92 2.54; C15 1.58 -2.36 2.58; C16 1.97 -3.53 3.44; H17 1.63 -3.39 4.48; H18 1.47 -4.43 3.05; H19 3.05 -3.71 3.43; N20 2.50 -1.75 1.79; C21 3.88 -1.64 2.29; H22 3.88 -1.29 3.34; H23 4.41 -0.88 1.70; H24 4.45 -2.58 2.22; Cu(s) 0.28 0.38 -0.33; Al(s) 2.04 -1.25 -0.01"}, "run_times": ["a search for a fragment's poses with the learned potential PET-MAD (96 atoms): 1,177 s on 16 vCPUs (Intel Xeon).", "relaxations with a learned potential, and not DFT (96 atoms): 30 s on one shared H100.", "rev-vdW-DF2 relaxation of a slab, 6 runs (72 to 96 atoms): 53 to 344 s each on 16 vCPUs (AMD EPYC, Intel Xeon).", "rev-vdW-DF2 single point on a slab, with a search for lower electronic states, 4 runs (72 to 96 atoms): 18 to 868 s each on 16 vCPUs (AMD EPYC, Intel Xeon).", "r²SCAN+rVV10 single point on a slab, with a search for lower electronic states, 2 runs (72 to 96 atoms): 322 to 528 s each on 16 vCPUs (Intel Xeon).", "optB88-vdW single point on a slab, with a search for lower electronic states, 2 runs (72 to 96 atoms): 32 to 110 s each on 16 vCPUs (Intel Xeon).", "RPBE single point on a slab, with a search for lower electronic states, 2 runs (72 to 96 atoms): 27 to 58 s each on 16 vCPUs (AMD EPYC, Intel Xeon).", "rev-vdW-DF2 force constants of an adsorbate by finite differences in the DFT code, 4 runs (96 atoms): 473 to 1,612 s each on 16 vCPUs (AMD EPYC, Intel Xeon)."]}